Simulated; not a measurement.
{"step": "Si–H → bare Si + H in a nearby bond, in a cell of charge +1", "site": "a dangling bond on Si, backed by two Si and one Ge (a centre of the Pb family)", "place": "0.9 Å into the Si₀.₅Ge₀.₅ from interface 1, strained Si₀.₅Ge₀.₅(001) under SiO₂", "stack": "SiO₂ on strained Si₀.₅Ge₀.₅(001)", "series": ["H that leaves one passivated site, to end in a nearby bond (at H106, a dangling bond on Si, backed by two Si and one Ge (a centre of the Pb family)) in a stack of SiO₂ on strained Si₀.₅Ge₀.₅(001), by the charge", "the step X–H → bare X + H in a nearby bond, in a cell of charge +1 (X is the site's own atom), at the dangling bonds in a stack of SiO₂ on strained Si₀.₅Ge₀.₅(001)", "X–H → bare X + H in a nearby bond, in a cell of charge +1 (X is the site's own atom), at the dangling bond that H106 leaves in a stack of SiO₂ on Si(001) (model 3), and in stacks of the same bonding, by the channel's share of Ge"], "model": "The clean cell has 208 atoms and is 10.9 × 10.9 Å in the plane. It repeats 18 Å of Si₀.₅Ge₀.₅ and 12 Å of amorphous SiO₂, with no vacuum. In the plane the Si₀.₅Ge₀.₅ has r²SCAN's lattice constant of Si (a = 5.444 Å). The alloy is ordered, but its atoms that bond to the film's anions are all Si, and so are those that bear H. Its band edges are those of a 16-atom cell, which in r²SCAN lay within 0.06 eV (about 10% of the gap) of the mean of six random 64-atom ones. The film is one small, fully bonded network of about 2.2 g/cm³, which stands in for the glass. The channel's atoms with one, two and three bonds to O number 2, 5 and 2 at interface 1, and 2, 5 and 0 at interface 2. The cell has the bonds of a model of SiO₂ on Si(001). That is one of 48 networks that were annealed by switching bonds under a model of springs, with six H atoms on chosen sorts of site. The learned potential PET-MAD relaxed the lowest, and r²SCAN chose among eight for a low energy, a clean gap, a small field in the channel and a usual density. The cell was aged until 47 anneals and pushes with PET-MAD proposed nothing that r²SCAN put 0.01 eV lower. r²SCAN then relaxed its atoms and its period. A real interface has many local structures, and this is only one. The disorder of so small a cell leaves a built-in field of about 0.5 V/nm in the film, in HSE06, which shifts its levels with depth.", "method": "Plane-wave PAW DFT in our DFT code, with waves that fade out about a cutoff of 510 eV and end at 561, the one k-point (¼, ¼, ¼) and 0.01 eV of Gaussian smearing. A model of springs sketched routes for this step, with its possible partners and the sides from which they meet. A learned potential followed those, and proposed 4 routes. The meta-GGA r²SCAN took a single point at each one's top, and relaxed the ends of each, with all atoms free in a fixed lattice. It ran a climbing-image nudged elastic band of five inner images on 3 of them, and the one with about the lowest top is given, with a preference for the named bonds and for low ends. The values in the screened hybrid HSE06 and the double range-separated hybrid HISS are single points on r²SCAN's structures. A charge's periodic images are removed by this study's own solution of Komsa and Pasquarello's model for layered dielectrics. A band edge is the bulk's in the same functional, lined up by the potential in its layer. Every functional's start, top and end were solved with a search for lower electronic states. This is one step at one site of one model, and another mechanism can be lower. The energies have no vibrations, tunnelling or temperature.", "known_errors": "Against 10 measured activation energies of H₂'s reaction with dangling bonds and of the H's loss, with zero-point terms, HSE06 was 0.35 eV off on average (16% of their size). That missed our marks, but beat predicting no change between like cases. The others' mean misses were: HISS 0.36 eV (17%), r²SCAN 0.39 eV (18%). At the Si and Ge of a channel, its barriers counted from H₂ in the gas were on average 0.33 eV too low (21%), and its energies to free an H atom 0.48 eV too high (18%). Some of the measured barriers count from H₂ dissolved in the oxide, which could move that first error by 0.1 eV (6%) either way. Those are all in Si, SiGe, SiC or SiO₂, and no other material's, passivant's or step's energy was checked. This stack's HSE06 barrier for electrons from Si₀.₅Ge₀.₅ into amorphous SiO₂, as a mean over its interfaces, is 0.70 eV (23%) under one laboratory's measurement. In 162 cases drawn at random, a wider search from another seed found a top over 0.1 eV lower in r²SCAN for 11, by up to 1.05 eV (65% of its barrier). In 124 cases, VASP's r²SCAN barrier on the same structures differed by 0.01 eV on average (0.9%).", "notes": ["In r²SCAN the path from the end has to climb at least 0.88 eV out of a well past the top, which is more than its barrier. So no rate is given that way.", "In r²SCAN the path passes a well of at least 0.88 eV, so it is more than one step, and only one of its tops was climbed.", "The hybrids' values are single points on r²SCAN's path.", "In r²SCAN another route's end, with the products placed otherwise, lies 0.14 eV under this one's, so the barrier from there is that much higher.", "In HSE06, HISS and r²SCAN the start has a hole in the stack's own bands, or on atoms further from the site. Its energy then may depend on this thin cell, so no barrier or reaction energy uses it.", "In HSE06, HISS and r²SCAN the top has a hole in the stack's own bands, or on atoms further from the site. Its energy then may depend on this thin cell, so no barrier or reaction energy uses it."], "conventions": "The reaction energy is the end's less the start's. Each is this route's own local minimum, with the reactants or the products side by side, and their lowest form can lie well under it. Atoms keep their numbers in the clean stack, but for added ones and the site's own H, which follow those, and z runs across the layers. Each near atom is given in one periodic image, so a bond may cross the cell's edge. An IAO charge is an atom's charge in our DFT code's intrinsic atomic orbitals. This thin cell's gap is wider than the bulk's, so it can hold a carrier on atoms that it would leave in a thick layer.", "bonds_in_r²SCAN": {"broken": ["Si92–Si99", "Si100–H209"], "formed": ["Si92–H209", "Si99–H209"]}, "eV over the neutral passivated site alone and a hole at the valence edge of Si₀.₅Ge₀.₅": {"end": {"HSE06": 2.25, "HISS": 2.34, "r²SCAN": 2.19}}, "paths": {"r²SCAN": {"distance_along_it_angstrom": [0.0, 2.31, 4.0, 6.84, 8.38, 10.17, 11.67], "uncorrected_energy_eV": [0.0, 1.9, 1.46, 1.02, 2.0, 2.44, 1.8], "lengths_angstrom": {"Si92–Si99": [2.35, 2.35, 2.34, 2.36, 2.34, 2.56, 3.08], "Si92–H209": [3.17, 2.94, 2.35, 2.2, 1.57, 1.56, 1.61], "Si99–H209": [4.21, 4.64, 3.92, 3.43, 3.37, 1.91, 1.6], "Si100–H209": [1.49, 1.67, 1.53, 1.47, 1.63, 1.99, 3.04]}}}, "hydrogen's_vibrations_in_r²SCAN": {"moving_atoms_with_all_others_held": ["H209"], "harmonic_modes_per_cm": {"start": [582, 610, 2147], "top": ["417i", 511, 1796], "end": [612, 878, 1957]}, "zero_point_energy_to_add_eV": {"barrier": {"H": -0.064, "D": -0.045}, "reverse_barrier": {"H": -0.071, "D": -0.05}, "reaction_energy": {"H": 0.007, "D": 0.005}}}, "electrons_in_HSE06": {"gap of Si₀.₅Ge₀.₅, eV": 0.74, "start": {"iao_charges": {"H209": -0.06, "Si100": 0.06, "Si92": -0.08, "Si99": 1.11}, "hirshfeld_spins": {"Ge22": 0.02, "Ge25": 0.02, "Ge20": 0.02, "Ge33": 0.02}}, "top": {"iao_charges": {"H209": 0.03, "Si100": -0.17, "Si92": 0.06, "Si99": 1.15}, "hirshfeld_spins": {"Si100": 0.13, "Si105": 0.02}}, "end": {"iao_charges": {"H209": -0.16, "Si100": -0.11, "Si92": 0.2, "Si99": 1.31}, "hirshfeld_spins": {"Si100": 0.35, "Si105": 0.06}, "localised orbitals over the valence edge of Si₀.₅Ge₀.₅": [{"eV": -0.24, "spin": "down", "filling": 0.0, "largest_shares": {"Si100": 0.28, "Si105": 0.06, "Ge103": 0.04}}]}}, "ends_in_r²SCAN": {"start": [{"atom": "H209", "bonds_angstrom": {"Si100": 1.49}}, {"atom": "Si100", "bonds_angstrom": {"H209": 1.49, "Si105": 2.304, "Si92": 2.318, "Ge93": 2.394}, "bond_angles_degrees": [99.5, 107.6, 110.7, 111.0, 112.5, 114.8]}, {"atom": "Si92", "bonds_angstrom": {"Si100": 2.318, "Si83": 2.331, "Si99": 2.346, "Ge84": 2.385}, "bond_angles_degrees": [102.9, 105.1, 108.3, 108.6, 111.6, 120.1]}, {"atom": "Si99", "bonds_angstrom": {"O190": 1.624, "O208": 1.64, "Si92": 2.346, "Ge91": 2.379}, "bond_angles_degrees": [105.5, 106.5, 107.8, 110.2, 112.6, 114.4]}], "end": [{"atom": "H209", "bonds_angstrom": {"Si99": 1.599, "Si92": 1.611}, "bond_angles_degrees": [146.7]}, {"atom": "Si100", "bonds_angstrom": {"Si92": 2.291, "Si105": 2.315, "Ge93": 2.404}, "bond_angles_degrees": [94.9, 96.2, 108.9]}, {"atom": "Si92", "bonds_angstrom": {"H209": 1.611, "Si100": 2.291, "Si83": 2.331, "Ge84": 2.382}, "bond_angles_degrees": [93.8, 101.0, 103.8, 110.8, 112.1, 128.1]}, {"atom": "Si99", "bonds_angstrom": {"H209": 1.599, "O190": 1.6, "O208": 1.605, "Ge91": 2.355}, "bond_angles_degrees": [94.5, 99.5, 107.0, 111.4, 118.6, 120.7]}]}, "near_atoms_in_r²SCAN_angstrom": {"start": {"H209": [0.08, 2.52, 0.61], "Si92": [-0.17, 0.13, -1.46], "Si99": [-1.14, -1.46, -0.03], "Si100": [1.0, 1.56, -0.07], "O190": [-1.86, -0.83, 1.28], "O208": [0.1, -2.41, 0.48], "Si105": [2.37, 0.52, 1.46], "O200": [1.79, -0.52, 2.61], "Ge84": [1.29, -1.19, -2.8], "Si83": [-1.52, 1.4, -2.88], "Si98": [1.26, -3.44, -0.07], "Si131": [-3.22, -0.37, 2.02], "Ge93": [2.64, 2.85, -1.25], "Ge91": [-2.73, -2.66, -1.33], "O196": [-3.86, 0.92, 1.27], "O174": [2.97, 1.81, 2.29], "Si89": [-2.93, 2.68, -1.57], "O107": [-1.89, 3.75, -0.88], "Ge79": [2.61, 0.21, -4.23], "Si74": [-0.11, 2.85, -4.1], "O191": [-4.26, -1.63, 2.03], "Si81": [-1.38, -3.97, -2.78], "O197": [-2.64, 4.02, 1.59], "Ge82": [1.2, 4.24, -2.61], "Si97": [-2.17, 4.84, 0.29], "O108": [-0.67, -5.39, 0.28]}, "top, those over 0.1 Å from the start": {"H209": [0.0, 0.0, 0.0], "Si92": [-0.04, 0.22, -1.54], "Si100": [0.81, 1.81, 0.06], "Si105": [2.27, 0.59, 1.41], "O200": [1.72, -0.46, 2.56]}, "end, those over 0.1 Å from the start": {"H209": [-1.0, -0.48, -0.81], "Si92": [0.11, 0.39, -1.59], "Si99": [-1.28, -1.74, 0.14], "Si100": [0.86, 1.76, 0.08], "O190": [-1.87, -0.98, 1.42], "Ge91": [-2.79, -2.75, -1.36]}}, "other_routes_in_r²SCAN": ["Its top lies 0.11 eV over the given one's.", "Its top lies 0.12 eV over the given one's."], "run_times": ["r²SCAN relaxation in our DFT code (208 atoms): 57 s on 16 vCPUs (AMD EPYC).", "r²SCAN single point with a search for lower states in our DFT code, 4 runs (208 atoms): 113 to 326 s each on 16 vCPUs (AMD EPYC, AMD EPYC 9755).", "sketches of the reaction's routes from a model of springs: 5 s on 2 vCPUs (AMD EPYC).", "searches for saddles and their ends with a learned potential, and not DFT (208 atoms): 29 s on one shared H100.", "r²SCAN single point in our DFT code, 4 runs (208 atoms): 59 to 164 s each on 16 vCPUs (AMD EPYC, Intel Xeon).", "r²SCAN relaxation of a reaction's end in our DFT code, 8 runs (208 atoms): 150 to 586 s each on 16 vCPUs (AMD EPYC, Intel Xeon).", "r²SCAN elastic band in our DFT code, 3 runs (208 atoms): 1,576 to 3,057 s each on 32 vCPUs (AMD EPYC 9755).", "HSE06 single point with a search for lower states in our DFT code, 4 runs (208 atoms): 472 to 814 s each on 32 vCPUs (AMD EPYC, AMD EPYC 9755).", "HISS single point with a search for lower states in our DFT code, 4 runs (208 atoms): 576 to 664 s each on 32 vCPUs (AMD EPYC).", "r²SCAN displacements of hydrogen in our DFT code, 3 runs (208 atoms): 426 to 489 s each on 16 vCPUs (Intel Xeon, Intel Xeon 6975P-C)."]}